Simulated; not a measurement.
{"formula": "Hf2Hg", "space_group": "I4/mmm", "property": "surface energy and work function", "of": {"face": "(0 0 1)", "terminations": ["Hf, with Hf at 1.96 Å beneath it as cut", "Hg, with Hf at 1.91 Å beneath it as cut"]}, "method": {"name": "r²SCAN on a slab", "program": "dft", "known_error": "In our r²SCAN tests, work functions were 0.2 eV too low on average and up to 0.7 (37 faces of 16 crystals), and five elements' mean surface energies within 21% of measurement; compounds' are untested."}, "notes": ["The surface stress is rough: in our test on one face of a metal, it went from 0.8 to 1.9 N/m with the mesh and the thickness.", "The cut breaks 35.8 Hf–Hg (3.04 Å) bonds per nm², for the two new faces together.", "The slab's two sides differ, so its energy and stress are their means, and any pair of numbers is in the order of the terminations.", "The slab is bare and stoichiometric. A learned potential (PET-OMat) chose its cut and starting positions, from which r²SCAN relaxed it, with its middle held. A reconstruction may have been missed, and no other thickness was tried.", "The values leave out spin–orbit coupling."], "values": {"mean_surface_energy_J_per_m2": 1.52, "work_function_eV": [3.68, 4.13], "mean_tensile_surface_stress_averaged_over_directions_N_per_m": 2.2, "outer_atoms_move_out_from_slab_middle_A": [{"Hf": -0.08}, {"Hg": -0.04}]}, "structure": {"cell": {"a": 3.343, "c": 11.549}, "sites": [["Hf", "4e", 0, 0, 0.3347], ["Hg", "2a", 0, 0, 0]], "relaxed_in": "r²SCAN", "starting_structure": "a calculated one from the Materials Project", "slab": {"atoms": 9, "thickness_A": 17.3, "surface_cell": {"a": 3.34, "b": 3.34, "gamma": 90.0}}}, "ground_state": {"method": "r²SCAN", "program": "dft", "energy_above_hull_meV_per_atom": 0, "magnetic_order": "none"}, "notes_on_the_results": {"notes": ["Another cut of this face gives 1.57 J/m²."]}, "run_times": {"this_property": ["The learned potential PET-OMat, first guess at the structure, which DFT may not use (3 atoms): 10 s on 4 vCPUs (AMD EPYC).", "The learned potential PET-OMat, screening and relaxations of candidate slabs, 3 runs (at most 112 atoms): from 26 s (1 face) to 1.7 min (13 faces) on 16 vCPUs (AMD EPYC), summing to 2.7 min.", "r²SCAN relaxation in a fixed cell, 2 runs (cell with vacuum, 4 steps): 32 s (9 atoms, 121 k-points) and 64 s (18 atoms, 64 k-points) on 4 vCPUs (AMD EPYC 9R45).", "r²SCAN relaxation in a fixed cell, 3 runs (cell with vacuum): from 46 s (18 atoms, 55 k-points, 5 steps) to 78 s (30 atoms, 33 k-points, 7 steps) on 16 vCPUs (AMD EPYC), summing to 3.0 min.", "r²SCAN single point, 8 runs: from 51 s (9 atoms, 289 k-points, cell with vacuum) to 13 min (18 atoms, 119 k-points, cell with vacuum) on 4 vCPUs, summing to 23 min.", "r²SCAN single point, 2 runs (cell with vacuum): 42 s (15 atoms, 153 k-points) and 89 s (30 atoms, 85 k-points) on 16 vCPUs (AMD EPYC).", "Together these used 3.8 vCPU-hours.", "These runs were for 5 cuts of its faces together."]}}